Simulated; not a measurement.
{"property": "capture of carriers at a defect's level", "host": "α-quartz SiO₂", "formula": "SiO2", "space_group": "P3_221", "defect": "Mg on a site of Si next to Zr on a site of Si", "symbol": "Mg_Si–Zr_Si", "level": "(0/-1)", "series": ["Capture at the levels of Mg_Si–Zr_Si in α-quartz SiO₂", "Capture at the (0/-1) level of Mg_Si in α-quartz SiO₂, alone and with a neighbouring defect", "Capture at the (0/-1) level of Zr_Si in α-quartz SiO₂, alone and with a neighbouring defect"], "method": "Every value is calculated by DFT, and not measured, in our plane-wave PAW DFT code. Each is under its method's name: the screened hybrid HSE06; DD-r²SCAN, which is r²SCAN with a share of 1/ε∞ = 0.417 of unscreened exact exchange; the middle-range hybrid HISS; or plain r²SCAN, whose gap is too narrow. The cell has 144 sites, on r²SCAN's lattice, with one mean-value k-point and smooth cutoffs centred on 510 eV (HSE06 and HISS) and 540 eV (DD-r²SCAN and r²SCAN). Each charge's start came from a search of many sites, shapes and spins in r²SCAN and HSE06, on an earlier build. HSE06 relaxed those starts. To find two states that a downhill path joins, one charge's structure is then given the other charge and relaxed. Each method relaxed both states at those spins, and followed each along the line through the minima, with closed shells kept unpolarised. Lower electronic states were searched for at both minima's structures, and not at the other points. The points take a looser SCF tolerance than the default, which moved a test's energy by under 0.2 meV. Where the carrier leaves its orbital on the defect, the difference of the two curves is extended as a straight line. Levels have Kumagai and Oba's correction (Phys. Rev. B 89, 195205), and count from that method's own band edges. The ions beyond the cell are added, as a second vibration that a point charge displaces, to the relaxation energies, Huang–Rhys factors, light, barriers and cross-sections. Cross-sections follow Alkauskas, Yan and Van de Walle (Phys. Rev. B 90, 075202), on each method's anharmonic curves. All take HSE06's electron–phonon coupling with the bands within 26 meV of the edge, uncorrected for the cell's charge, and a point charge's Sommerfeld factor at HSE06's harmonic mean mass. That analysis is by our own code. There is no spin–orbit coupling, dispersion term, vibrational entropy or narrowing of the gap by vibrations.", "lab_check": {"result": "This kind missed most of the marks that were set before it was compared with measurements. Only its levels passed. The figures are HSE06's, mostly for Si, Ge and GaN, and no gate oxide or silicon nitride was checked.", "levels": "Passed in HSE06 and DD-r²SCAN, and missed in the other two. 55 of 57 were found, and missed by 0.13 eV on average (10% of the gap), and by up to 0.67. DD-r²SCAN's missed by 0.13, HISS's by 0.18 and r²SCAN's by 0.28. Differences within a host missed by 0.14 eV, which is 90% of their mean size, though those over 0.2 eV had the right sign in 93% of pairs. The only three in oxides (Ga₂O₃ and ZnO) were all about 0.4 eV too shallow (34 to 71% of their depth). HSE06's gaps of GaN and AlN are 8% too narrow, and the other hybrids' 5 to 16% too wide. Oxides' gaps may be further off.", "relaxation_energies": "Missed. 20 were too large by 0.17 eV on average (53% of the measured mean), as an offset and not a factor, and the other hybrids' were larger still. In GaN about 0.07 eV of that comes from how the measured ones are defined. Changes within a host were good to 28%, and those over 0.1 eV had the right sign in 96% of pairs. Ten phonon energies were 37% too low, largely as they leave out the ions beyond the cell.", "light": "Missed. All 16 energies were too low, by 0.45 eV on average (17%; DD-r²SCAN's missed by 12% and HISS's by 11%) and by up to 1.3 in ZnO, though changes over 0.2 eV within a host all had the right sign. Ten widths in GaN were within 11% on average, but their order was unreliable.", "cross_sections": "Missed badly. 30 of 44 got a value. The 16 that release under three times their relaxation energy were off by a median factor of 10, and by up to 10⁵. The other 14 were off by a median factor of about 6,000, and by up to 10¹⁰ or more, nearly all too low, as were all 7 at attractive centres.", "barriers": "Missed. The cross-sections' own had a value for only 11, which missed by 0.02 eV on average, or as much as their size. Of the 16 classical barriers on the curves, 8 were under 0.1 eV, and the rest were 0.12 to 2.3 eV. So a high barrier or a small cross-section here doesn't show that the real capture is slow."}, "known_error": "A random sample, of 69 levels of 25 defects, was repeated in HSE06 in a cell about twice as large, at one k-point. In gaps over 2 eV the levels moved by 0.3% of the gap on average, the relaxation energies by 1.5% of their mean and the barriers by 5% of theirs. In narrower gaps those were 1.3%, 7% and 27%, the last mostly in a few cases. Cross-sections typically moved under twofold, but at worst by over 10⁵ (in Ge). By the later, fuller set of those repeats, about one in nine distances between the minima, and one in seven Huang–Rhys factors, moved by 10% or more. Searching 26 crossings in all coordinates changed their barriers by about 20% of their mean, and lowered 5 by over 0.1 eV. In a small cell, VASP's HSE06 repeated 172 sums of the two relaxation energies to 0.3% of their mean in the wider gaps, and to 0.5% in the narrower. In one more it ended in another electronic state, and was 55% higher. A barrier that rests on an extended curve is rough. Searching 61 defects again, with three times the random moves, found a lower state at 7 of their 183 stable charges (4%).", "definitions": "Q is the mass-weighted distance along the straight line from the higher charge's minimum (x = 0) to the lower's (x = 1). A charge's relaxation energy is its energy at the other's structure above its own minimum. Its phonon energy is from the cell's curvature along Q about that minimum, and its Huang–Rhys factor counts the phonons in its relaxation. A barrier on the curves is the least classical energy at which the two states meet, with the carrier at its band's edge. Tunnelling or a crossing off the line can make a real activation energy far lower, and a repulsive centre's field adds to it. Marcus's is (released − λ)²/4λ, for the mean relaxation energy λ, where the two are within twofold. A capture is inverted if it releases more than the final charge's relaxation energy. Light's energies are vertical ones, between the level and that band's edge. They're given where they lie in the gap and both charges keep the carrier on the defect, and don't show that it glows. A width is at half height, for a Gaussian. It takes one vibration along the line for all those in the cell, and so is narrower than they would give wherever soft and stiff ones both take part. A cross-section is for direct capture by many phonons alone, into one final structure, and is the coefficient over √(3kT/m), with the density-of-states mass. It leaves out capture through excited or hydrogen-like states, other vibrations, Auger capture and light, so a real one can be far larger. The carrier is taken to be in its band, though many oxides trap holes by themselves. A host's atom between the sites, with an empty site beside it, has sometimes just swung aside by about 1 Å, with its bonds whole. A small v is a vacancy.", "notes_with_values_in_HSE06_unless_they_name_another_method": ["Some of these results are doubtful; see the notes after them."], "band_gap_eV": {"HSE06": 7.82, "DD-r²SCAN": 10.58, "HISS": 8.97, "r²SCAN": 6.61}, "level_above_valence_band_eV": {"HSE06": 3.75, "DD-r²SCAN": 5.16, "HISS": 4.45, "r²SCAN": 2.63}, "distance_between_the_minima_u½Å": {"HSE06": 7.85, "DD-r²SCAN": 9.37, "HISS": 9.0, "r²SCAN": 7.94}, "longest_move_of_an_atom_Å": {"HSE06": 0.89, "DD-r²SCAN": 1.05, "HISS": 1.04, "r²SCAN": 0.92}, "part_of_each_relaxation_energy_from_ions_beyond_the_cell_eV": 0.33, "states": [{"charge": 0, "net_spin_μB": 0, "structure_in_HSE06": "One O lies between the sites, with 1 O at 1.43 Å and 1 Zr at 2.08 Å. One Mg lies between the sites, with 4 O at 1.82 to 2.14 Å. One Zr lies about midway between a 2-fold site of O and a 4-fold site of Si, both empty, with 5 O at 1.92 to 2.36 Å. A 4-fold site of Si is empty, 1.50 Å from the O, 1.48 Å from the Mg and 2.19 Å from the Zr.", "relaxation_energy_eV": {"HSE06": 3.59, "DD-r²SCAN": 4.97, "HISS": 4.73, "r²SCAN": 2.59}, "phonon_energy_meV": {"HSE06": 36, "DD-r²SCAN": 42, "HISS": 41, "r²SCAN": 32}, "Huang_Rhys_factor": {"HSE06": 94.0, "DD-r²SCAN": 110.0, "HISS": 110.0, "r²SCAN": 73.0}}, {"charge": -1, "net_spin_μB": 1, "structure_in_HSE06": "One O lies between the sites, with 1 Zr at 2.00 Å, 1 Mg at 2.03 Å and 5 O at 2.32 to 2.96 Å. One Mg lies 0.70 Å from a 4-fold site of Si, with 4 O at 1.82 to 2.03 Å. One Zr lies 0.65 Å from a 4-fold site of Si, with 5 O at 1.93 to 2.47 Å. A 2-fold site of O is empty, 1.00 Å from the O, 2.29 Å from the Mg and 1.10 Å from the Zr.", "relaxation_energy_eV": {"HSE06": 4.18, "DD-r²SCAN": 4.7, "HISS": 4.47, "r²SCAN": 4.04}, "phonon_energy_meV": {"HSE06": 23, "DD-r²SCAN": 20, "HISS": 20, "r²SCAN": 24}, "Huang_Rhys_factor": {"HSE06": 170.0, "DD-r²SCAN": 220.0, "HISS": 210.0, "r²SCAN": 160.0}}], "electron_capture": {"reaction": "Mg_Si–Zr_Si(0) + e⁻ → Mg_Si–Zr_Si(-1)", "centre": "neutral", "energy_released_eV": {"HSE06": 4.07, "DD-r²SCAN": 5.42, "HISS": 4.52, "r²SCAN": 3.98}, "barrier_rests_on_an_extended_curve_in": "HSE06, DD-r²SCAN and r²SCAN", "barrier_on_the_curves_eV": {"HSE06": 0.01, "DD-r²SCAN": 0.01, "HISS": 0.0, "r²SCAN": 0.0}, "Marcus's_barrier_eV": {"HSE06": 0.0, "DD-r²SCAN": 0.02, "HISS": 0.0, "r²SCAN": 0.03}, "emitted_light_eV": {"DD-r²SCAN": 0.71}, "absorbed_light_that_frees_the_carrier_eV": {"HSE06": 7.66, "DD-r²SCAN": 10.38, "r²SCAN": 6.57}, "direct_multiphonon_cross_section_at_300_K_cm²": {"HSE06": 1.5e-14, "DD-r²SCAN": 2.3e-14, "HISS": 4.3e-14, "r²SCAN": 1.9e-14}, "its_range_among_the_hybrids_in_decades": 0.5, "in_HSE06": {"coupling_eV_per_u½Å": 0.018, "coupling_taken_at": "Mg_Si–Zr_Si(-1)", "Sommerfeld_factor_at_300_K": 1.0, "coefficient_at_300_K_cm³_per_s": 2.5e-07, "cross_section_cm²": {"150 K": 2.3e-14, "450 K": 1.1e-14}, "its_activation_energy_near_300_K_eV": -0.02}}, "hole_capture": {"reaction": "Mg_Si–Zr_Si(-1) + h⁺ → Mg_Si–Zr_Si(0)", "centre": "attractive", "energy_released_eV": {"HSE06": 3.75, "DD-r²SCAN": 5.16, "HISS": 4.45, "r²SCAN": 2.63}, "barrier_on_the_curves_eV": {"HSE06": 0.01, "DD-r²SCAN": 0.01, "HISS": 0.02, "r²SCAN": 0.0}, "Marcus's_barrier_eV": {"HSE06": 0.0, "DD-r²SCAN": 0.01, "HISS": 0.0, "r²SCAN": 0.04}, "emitted_light_eV": {"HSE06": 0.16, "DD-r²SCAN": 0.2}, "absorbed_light_that_frees_the_carrier_eV": {"DD-r²SCAN": 9.87, "HISS": 8.93}, "doubts_on_the_cross_section": "The coupling was taken at a minimum beyond the stretch over which the curves follow one orbital, so it may be another orbital's. A value over 1.0e-14 cm² passes what s-wave scattering allows at 300 K, so it only shows that the capture is very fast.", "direct_multiphonon_cross_section_at_300_K_cm²": {"HSE06": 9.6e-13, "DD-r²SCAN": 1.2e-12, "HISS": 1e-12, "r²SCAN": 1.4e-12}, "its_range_among_the_hybrids_in_decades": 0.1, "in_HSE06": {"coupling_eV_per_u½Å": 0.0083, "coupling_taken_at": "Mg_Si–Zr_Si(0)", "Sommerfeld_factor_at_300_K": 63.0, "coefficient_at_300_K_cm³_per_s": 5.5e-06, "cross_section_cm²": {"150 K": 1.9e-12, "450 K": 6.4e-13}, "its_activation_energy_near_300_K_eV": -0.03}}, "agreement_between_methods": {"the_level_lies": {"in the gap's lower half": "HSE06, DD-r²SCAN, HISS and r²SCAN"}, "the_lower_barrier_on_the_curves_is": {"neither, within 0.05 eV or both too high": "HSE06, DD-r²SCAN, HISS and r²SCAN"}, "the_electron's_capture_is": {"not inverted": "HSE06 and r²SCAN", "inverted": "DD-r²SCAN and HISS"}, "the_hole's_capture_is": {"inverted": "HSE06, DD-r²SCAN and r²SCAN", "not inverted": "HISS"}, "range_of_λ_among_the_hybrids_as_percent_of_its_mean": 21}, "atoms_in_HSE06": {"orbital_that_takes_the_carrier": "By Löwdin's projections at x = 0.5 and one k-point, which can make like atoms differ, it has 50% on O1 (mostly p), 36% on O2 (mostly p) and 5% on Zr1 (mostly d), and 0% on the half of the atoms that is furthest from the defect.", "bonds_and_near_distances_that_change_most_Å_from_0_to_-1": ["O2–O1 1.430 → 2.319", "O1–Mg1 2.787 → 2.034", "O8–Mg1 2.143 → 2.853", "O2–Mg1 2.072 → 1.883", "O3–Zr1 2.358 → 2.469", "Si1–O2 1.666 → 1.581"], "columns": "atom | place at x = 0, in Å from the defect's middle | move to x = 1, in Å | moments at x = 0 and 1, in μB | Bader charges likewise", "nearest_atoms": ["O1 | -0.14 -1.20 -0.09 | 0.19 0.25 0.83 | 0.00 0.70 | -0.64 -0.88", "Mg1 | 1.26 1.09 -0.86 | -0.30 -0.61 0.47 | 0.00 0.01 | 1.77 1.75", "Zr1 | -1.51 -0.09 1.01 | -0.19 -0.01 0.19 | 0.00 0.02 | 2.76 2.72", "O2 | 0.56 -0.82 -1.28 | -0.13 -0.09 -0.27 | 0.00 0.22 | -0.96 -1.48", "O3 | -0.60 1.48 -0.50 | -0.06 0.03 0.13 | 0.00 0.00 | -1.63 -1.64", "O4 | 2.03 0.67 0.74 | 0.38 0.12 -0.08 | 0.00 0.00 | -1.67 -1.66", "O5 | -3.14 0.45 0.16 | -0.05 -0.02 -0.06 | 0.00 0.01 | -1.49 -1.51", "O6 | -1.43 1.12 2.53 | -0.21 -0.03 0.20 | 0.00 0.00 | -1.50 -1.50", "O7 | -2.40 -1.45 2.20 | -0.24 -0.04 0.06 | 0.00 0.00 | -1.52 -1.53", "O8 | 2.79 1.06 -2.36 | 0.12 -0.07 -0.04 | 0.00 0.00 | -1.70 -1.69", "Si1 | 1.45 -2.10 -1.87 | -0.05 0.01 -0.10 | 0.00 0.01 | 3.34 3.33"]}, "curves_in_HSE06": {"columns": "x | Q in u½Å | the cell's energy in eV above its own minimum, of Mg_Si–Zr_Si(0) | of Mg_Si–Zr_Si(-1). Brackets mark a point that the curve leaves out, as one charge's electrons are changing their state there or before it, and a dash one that wasn't obtained.", "points": ["-0.50 | -3.93 | 2.534 | –", "-0.36 | -2.83 | 1.380 | –", "-0.24 | -1.87 | 0.606 | (4.983)", "-0.13 | -1.00 | 0.171 | (4.427)", "0.00 | 0.00 | 0.000 | (3.845)", "0.12 | 0.98 | 0.140 | 3.066", "0.25 | 1.96 | 0.503 | 2.196", "0.38 | 2.94 | 0.996 | 1.461", "0.50 | 3.93 | 1.538 | 0.907", "0.62 | 4.91 | 2.069 | 0.508", "0.75 | 5.89 | 2.546 | 0.230", "0.88 | 6.87 | 2.936 | 0.060", "1.00 | 7.85 | 3.257 | 0.000", "1.19 | 9.37 | 3.745 | 0.161", "1.37 | 10.74 | 4.309 | 0.617", "1.55 | 12.14 | (5.096) | 1.397", "1.74 | 13.67 | – | 2.567"]}, "host_crystal": {"primitive_cell_Å": ["4.9192 0.0000 0.0000", "-2.4596 4.2602 0.0000", "0.0000 0.0000 5.4160"], "supercell_matrix": [[-2, 1, 0], [-2, -3, 0], [2, 1, 2]], "nearest_image_Å": 13, "means_over_directions_in_r²SCAN": {"optical_permittivity": 2.4, "static_permittivity": 4.5, "mean_longitudinal_optical_phonon_meV": 124}, "masses_of_one_band_and_valley_in_HSE06": {"electron": {"density_of_states": 0.49, "harmonic_mean": 0.49}, "hole": {"density_of_states": 4.2, "harmonic_mean": 3.0}}}, "notes_on_the_results": {"notes_with_values_in_HSE06_unless_they_name_another_method": ["In Mg_Si–Zr_Si(0), Mg has left its site.", "At the other charge's structure Mg_Si–Zr_Si(0) has a lower electronic state than the one whose values are given: by 0.72 eV in HSE06 (net spin 2 μB), 2.00 eV in DD-r²SCAN (net spin 2 μB), 1.45 eV in HISS (net spin 2 μB) and 0.40 eV in r²SCAN (net spin 2 μB).", "Mg_Si–Zr_Si(-1) is never the lowest charge (a negative U), by at least 0.14 eV: 0 and -2 are equal at 3.61 eV from the valence band's edge.", "In HSE06, DD-r²SCAN and r²SCAN the carrier changes its orbital on the defect between the minima. The curves keep to one orbital, so barriers beyond that change are less sure.", "In HSE06, DD-r²SCAN, HISS and r²SCAN an atom moves by over 0.6 Å, so one straight vibration describes the change only roughly.", "In HISS the carrier moves to other atoms on the way to the conduction band, and the curves follow it. Its first orbital might give a lower barrier.", "A level that involves a strongly relaxed state can depend on the cell. "]}, "run_times": ["HSE06 relaxation and search for lower electronic states in our DFT code, 3 runs (144 atoms): 25 to 45 s each on one H100.", "HSE06 in our DFT code: both charges' relaxations, the points of both curves, and the searches for lower electronic states (144 atoms): 219 s on one H100.", "HSE06 relaxation of the perfect supercell, and band edges in the primitive cell, in our DFT code (144 atoms): 15 s on one H200.", "HSE06 electron–phonon couplings with the band edges in our DFT code (144 atoms): 124 s on one H100.", "DD-r²SCAN in our DFT code: both charges' relaxations, the points of both curves, and the searches for lower electronic states (144 atoms): 517 s on one H100.", "DD-r²SCAN relaxation of the perfect supercell, and band edges in the primitive cell, in our DFT code (144 atoms): 14 s on one H200.", "HISS in our DFT code: both charges' relaxations, the points of both curves, and the searches for lower electronic states (144 atoms): 320 s on one H100.", "HISS relaxation of the perfect supercell, and band edges in the primitive cell, in our DFT code (144 atoms): 24 s on one H200.", "r²SCAN in our DFT code: both charges' relaxations, the points of both curves, and the searches for lower electronic states (144 atoms): 914 s on 32 vCPUs (AMD EPYC 9755).", "r²SCAN relaxation of the perfect supercell, and band edges in the primitive cell, in our DFT code (144 atoms): 10 s on 32 vCPUs (AMD EPYC)."]}